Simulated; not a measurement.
{"material": "amorphous B₀.₈Sc₀.₂O₁.₅ on 4H-SiC", "family": "amorphous insulators on GaN and silicon carbide", "design": {"channel": "4H-SiC", "host": "B", "guest": "Sc", "share": 0.2, "nitrogen": 0}, "what": "one periodic stack of amorphous B₀.₈Sc₀.₂O₁.₅ and 4H-SiC(0001), with two interfaces", "formula": "Sc9B37C120H24O81Si120", "method": "Quenched from the melt with the learned potential PET-MAD, and partly relaxed in r²SCAN with the channel's inner planes held. The barriers use this stack's line-up, HSE06 edges for the channel, and dielectric-dependent PBE0 edges for the vibrating glass. The channel is two mirrored halves, whose backs are capped with hydrogen and face each other across a gap.", "check_against_measurements": {"summary": "Barriers for holes were compared with 18 photoemission values from three groups, mostly of simple oxides on GaN. A change of insulator within one group's values was 0.63 eV off, against 1.03 eV for predicting no change, but among the metal oxides alone it was hardly better than predicting no change. Barriers for electrons failed the same check (1.6 eV off, no better than no change), and oxynitrides, the interface's own dipole and the other properties are unchecked.", "properties": {"barrier for holes": {"bar": "missed, with an error in a change of 0.63 eV, where 0.5 was allowed and predicting no change gives 1.03", "least_change_taken_as_resolved": "0.65 eV"}}, "failed": {"barrier for electrons": "an error in a change of 1.63 eV, against a bar of 0.50 and 1.60 for predicting no change"}}, "known_limit": "Against 12 measured cases on GaN and SiC, ten of this method's conduction edges were within about 0.8 eV, as often high as low. MgO's was about 3 eV too low, and that of an oxide of Al and Ti 1.5 eV too high. So a change in the barrier for electrons between insulators was no better than predicting none.", "caveats": ["By our own rule, a cell is partly crystallised if its cations' strongest Bragg peak is over half a perfect crystal's. Glassy ones have 0.15 to 0.4 of it, and some lie between.", "The hybrid's gaps of these glasses can miss those of real films by about 2 eV either way. Silica's is 9.9 eV against a measured 8.9 (Afanas'ev and Stesmans, 2000), and MgO's barriers on GaN are 2.3 eV for holes and 0.1 for electrons, against a measured 1.2 and 2.8 (Supardan and colleagues, 2019)."], "quench_ps": 13.8, "partly_crystallised": false, "strongest_bragg_peak_of_the_cations": 0.202, "barriers_ev": {"electrons": 2.687, "holes": 2.961}, "r2scan_gap_at_one_k_point_ev": 2.712, "largest_force_left_ev_angstrom": 0.051, "structure_from_learned_potential": {"lattice_angstrom": [[9.228, 5.328, 0.0], [-9.228, 5.328, 0.0], [0.0, 0.0, 47.018]], "sites_fractional": [["Si", 0.9974, 0.5038, 0.5829], ["Si", 0.1588, 0.8271, 0.5816], ["Si", 0.9983, 0.9976, 0.5829], ["Si", 0.1614, 0.3334, 0.5824], ["Si", 0.3346, 0.6726, 0.5838], ["Si", 0.3281, 0.1675, 0.5841], ["Si", 0.498, 0.5, 0.5843], ["Si", 0.6682, 0.8329, 0.5839], ["Si", 0.5028, 0.0038, 0.5822], ["Si", 0.663, 0.3274, 0.5827], ["Si", 0.8328, 0.665, 0.5804], ["Si", 0.8391, 0.1693, 0.5823], ["C", 0.1665, 0.6659, 0.5689], ["C", 0.3305, 0.9986, 0.571], ["C", 0.164, 0.1668, 0.5695], ["C", 0.3314, 0.5016, 0.5707], ["C", 0.5024, 0.8364, 0.57], ["C", 0.4976, 0.3319, 0.5705], ["C", 0.6653, 0.6657, 0.5696], ["C", 0.8328, 0.9997, 0.5695], ["C", 0.6691, 0.1659, 0.5691], ["C", 0.8282, 0.4956, 0.569], ["C", 0.9986, 0.8329, 0.5679], ["C", 0.9989, 0.338, 0.5689], ["Si", 0.1668, 0.6661, 0.5291], ["Si", 0.3325, 0.9997, 0.5298], ["Si", 0.1663, 0.1667, 0.5295], ["Si", 0.3328, 0.5004, 0.53], ["Si", 0.5007, 0.834, 0.5296], ["Si", 0.4994, 0.3333, 0.5299], ["Si", 0.6662, 0.6665, 0.5294], ["Si", 0.833, 0.9996, 0.5295], ["Si", 0.6674, 0.1664, 0.5291], ["Si", 0.8321, 0.4986, 0.5291], ["Si", 0.9999, 0.8336, 0.5286], ["Si", 0.9999, 0.3346, 0.5291], ["C", 0.1667, 0.5, 0.516], ["C", 0.3333, 0.8333, 0.516], ["C", 0.1667, 1.0, 0.516], ["C", 0.3333, 0.3333, 0.516], ["C", 0.5, 0.6667, 0.516], ["C", 0.5, 0.1667, 0.516], ["C", 0.6667, 0.5, 0.516], ["C", 0.8333, 0.8333, 0.516], ["C", 0.6667, 1.0, 0.516], ["C", 0.8333, 0.3333, 0.516], ["C", 0.0, 0.6667, 0.516], ["C", 0.0, 0.1667, 0.516], ["Si", 0.1667, 0.5, 0.4757], ["Si", 0.3333, 0.8333, 0.4757], ["Si", 0.1667, 1.0, 0.4757], ["Si", 0.3333, 0.3333, 0.4757], ["Si", 0.5, 0.6667, 0.4757], ["Si", 0.5, 0.1667, 0.4757], ["Si", 0.6667, 0.5, 0.4757], ["Si", 0.8333, 0.8333, 0.4757], ["Si", 0.6667, 1.0, 0.4757], ["Si", 0.8333, 0.3333, 0.4757], ["Si", 0.0, 0.6667, 0.4757], ["Si", 0.0, 0.1667, 0.4757], ["C", 0.1667, 0.6667, 0.4623], ["C", 0.3333, 0.0, 0.4623], ["C", 0.1667, 0.1667, 0.4623], ["C", 0.3333, 0.5, 0.4623], ["C", 0.5, 0.8333, 0.4623], ["C", 0.5, 0.3333, 0.4623], ["C", 0.6667, 0.6667, 0.4623], ["C", 0.8333, 0.0, 0.4623], ["C", 0.6667, 0.1667, 0.4623], ["C", 0.8333, 0.5, 0.4623], ["C", 0.0, 0.8333, 0.4623], ["C", 0.0, 0.3333, 0.4623], ["Si", 0.1667, 0.6667, 0.4222], ["Si", 0.3333, 0.0, 0.4222], ["Si", 0.1667, 0.1667, 0.4222], ["Si", 0.3333, 0.5, 0.4222], ["Si", 0.5, 0.8333, 0.4222], ["Si", 0.5, 0.3333, 0.4222], ["Si", 0.6667, 0.6667, 0.4222], ["Si", 0.8333, 0.0, 0.4222], ["Si", 0.6667, 0.1667, 0.4222], ["Si", 0.8333, 0.5, 0.4222], ["Si", 0.0, 0.8333, 0.4222], ["Si", 0.0, 0.3333, 0.4222], ["C", 1.0, 0.5, 0.4089], ["C", 0.1667, 0.8333, 0.4089], ["C", 0.0, 0.0, 0.4089], ["C", 0.1667, 0.3333, 0.4089], ["C", 0.3333, 0.6667, 0.4089], ["C", 0.3333, 0.1667, 0.4089], ["C", 0.5, 0.5, 0.4089], ["C", 0.6667, 0.8333, 0.4089], ["C", 0.5, 1.0, 0.4089], ["C", 0.6667, 0.3333, 0.4089], ["C", 0.8333, 0.6667, 0.4089], ["C", 0.8333, 0.1667, 0.4089], ["Si", 1.0, 0.5, 0.3686], ["Si", 0.1667, 0.8333, 0.3686], ["Si", 0.0, 0.0, 0.3686], ["Si", 0.1667, 0.3333, 0.3686], ["Si", 0.3333, 0.6667, 0.3686], ["Si", 0.3333, 0.1667, 0.3686], ["Si", 0.5, 0.5, 0.3686], ["Si", 0.6667, 0.8333, 0.3686], ["Si", 0.5, 1.0, 0.3686], ["Si", 0.6667, 0.3333, 0.3686], ["Si", 0.8333, 0.6667, 0.3686], ["Si", 0.8333, 0.1667, 0.3686], ["C", 0.1667, 0.6667, 0.3552], ["C", 0.3333, 0.0, 0.3552], ["C", 0.1667, 0.1667, 0.3552], ["C", 0.3333, 0.5, 0.3552], ["C", 0.5, 0.8333, 0.3552], ["C", 0.5, 0.3333, 0.3552], ["C", 0.6667, 0.6667, 0.3552], ["C", 0.8333, 0.0, 0.3552], ["C", 0.6667, 0.1667, 0.3552], ["C", 0.8333, 0.5, 0.3552], ["C", 0.0, 0.8333, 0.3552], ["C", 0.0, 0.3333, 0.3552], ["H", 0.1667, 0.6667, 0.3325], ["H", 0.3333, 0.0, 0.3325], ["H", 0.1667, 0.1667, 0.3325], ["H", 0.3333, 0.5, 0.3325], ["H", 0.5, 0.8333, 0.3325], ["H", 0.5, 0.3333, 0.3325], ["H", 0.6667, 0.6667, 0.3325], ["H", 0.8333, 0.0, 0.3325], ["H", 0.6667, 0.1667, 0.3325], ["H", 0.8333, 0.5, 0.3325], ["H", 0.0, 0.8333, 0.3325], ["H", 0.0, 0.3333, 0.3325], ["Si", 0.9972, 0.5013, 0.9978], ["Si", 0.1614, 0.8357, 0.0006], ["Si", 0.9997, 0.9967, 0.0017], ["Si", 0.1717, 0.3365, 1.0], ["Si", 0.3358, 0.6703, 1.0], ["Si", 0.3359, 0.1674, 0.9997], ["Si", 0.4944, 0.4991, 0.0011], ["Si", 0.6649, 0.8366, 0.0019], ["Si", 0.4983, 0.0015, 0.9998], ["Si", 0.6667, 0.3406, 0.998], ["Si", 0.8324, 0.6682, 0.0006], ["Si", 0.8308, 0.1607, 0.9988], ["C", 0.1653, 0.668, 0.0117], ["C", 0.3319, 0.0002, 0.0134], ["C", 0.1676, 0.1673, 0.0129], ["C", 0.3319, 0.5023, 0.0145], ["C", 0.4995, 0.8367, 0.0142], ["C", 0.4988, 0.3345, 0.0133], ["C", 0.6627, 0.6666, 0.013], ["C", 0.8342, 0.9997, 0.0141], ["C", 0.6675, 0.1702, 0.0116], ["C", 0.8335, 0.5013, 0.0133], ["C", 0.9971, 0.832, 0.0152], ["C", 0.9991, 0.3323, 0.0107], ["Si", 0.1659, 0.6667, 0.0529], ["Si", 0.3332, 0.0001, 0.0535], ["Si", 0.1673, 0.1671, 0.0534], ["Si", 0.3331, 0.5004, 0.054], ["Si", 0.4997, 0.834, 0.0539], ["Si", 0.4999, 0.3334, 0.0534], ["Si", 0.6658, 0.6664, 0.0536], ["Si", 0.8336, 0.0001, 0.054], ["Si", 0.6671, 0.1677, 0.0527], ["Si", 0.8336, 0.5, 0.0532], ["Si", 0.9995, 0.8328, 0.0544], ["Si", 0.9995, 0.3333, 0.0526], ["C", 0.1667, 0.5, 0.0668], ["C", 0.3333, 0.8333, 0.0668], ["C", 0.1667, 1.0, 0.0668], ["C", 0.3333, 0.3333, 0.0668], ["C", 0.5, 0.6667, 0.0668], ["C", 0.5, 0.1667, 0.0668], ["C", 0.6667, 0.5, 0.0668], ["C", 0.8333, 0.8333, 0.0668], ["C", 0.6667, 1.0, 0.0668], ["C", 0.8333, 0.3333, 0.0668], ["C", 0.0, 0.6667, 0.0668], ["C", 0.0, 0.1667, 0.0668], ["Si", 0.1667, 0.5, 0.1071], ["Si", 0.3333, 0.8333, 0.1071], ["Si", 0.1667, 1.0, 0.1071], ["Si", 0.3333, 0.3333, 0.1071], ["Si", 0.5, 0.6667, 0.1071], ["Si", 0.5, 0.1667, 0.1071], ["Si", 0.6667, 0.5, 0.1071], ["Si", 0.8333, 0.8333, 0.1071], ["Si", 0.6667, 1.0, 0.1071], ["Si", 0.8333, 0.3333, 0.1071], ["Si", 0.0, 0.6667, 0.1071], ["Si", 0.0, 0.1667, 0.1071], ["C", 0.1667, 0.6667, 0.1205], ["C", 0.3333, 0.0, 0.1205], ["C", 0.1667, 0.1667, 0.1205], ["C", 0.3333, 0.5, 0.1205], ["C", 0.5, 0.8333, 0.1205], ["C", 0.5, 0.3333, 0.1205], ["C", 0.6667, 0.6667, 0.1205], ["C", 0.8333, 0.0, 0.1205], ["C", 0.6667, 0.1667, 0.1205], ["C", 0.8333, 0.5, 0.1205], ["C", 0.0, 0.8333, 0.1205], ["C", 0.0, 0.3333, 0.1205], ["Si", 0.1667, 0.6667, 0.1607], ["Si", 0.3333, 0.0, 0.1607], ["Si", 0.1667, 0.1667, 0.1607], ["Si", 0.3333, 0.5, 0.1607], ["Si", 0.5, 0.8333, 0.1607], ["Si", 0.5, 0.3333, 0.1607], ["Si", 0.6667, 0.6667, 0.1607], ["Si", 0.8333, 0.0, 0.1607], ["Si", 0.6667, 0.1667, 0.1607], ["Si", 0.8333, 0.5, 0.1607], ["Si", 0.0, 0.8333, 0.1607], ["Si", 0.0, 0.3333, 0.1607], ["C", 1.0, 0.5, 0.1739], ["C", 0.1667, 0.8333, 0.1739], ["C", 0.0, 0.0, 0.1739], ["C", 0.1667, 0.3333, 0.1739], ["C", 0.3333, 0.6667, 0.1739], ["C", 0.3333, 0.1667, 0.1739], ["C", 0.5, 0.5, 0.1739], ["C", 0.6667, 0.8333, 0.1739], ["C", 0.5, 1.0, 0.1739], ["C", 0.6667, 0.3333, 0.1739], ["C", 0.8333, 0.6667, 0.1739], ["C", 0.8333, 0.1667, 0.1739], ["Si", 1.0, 0.5, 0.2142], ["Si", 0.1667, 0.8333, 0.2142], ["Si", 0.0, 0.0, 0.2142], ["Si", 0.1667, 0.3333, 0.2142], ["Si", 0.3333, 0.6667, 0.2142], ["Si", 0.3333, 0.1667, 0.2142], ["Si", 0.5, 0.5, 0.2142], ["Si", 0.6667, 0.8333, 0.2142], ["Si", 0.5, 1.0, 0.2142], ["Si", 0.6667, 0.3333, 0.2142], ["Si", 0.8333, 0.6667, 0.2142], ["Si", 0.8333, 0.1667, 0.2142], ["C", 0.1667, 0.6667, 0.2276], ["C", 0.3333, 0.0, 0.2276], ["C", 0.1667, 0.1667, 0.2276], ["C", 0.3333, 0.5, 0.2276], ["C", 0.5, 0.8333, 0.2276], ["C", 0.5, 0.3333, 0.2276], ["C", 0.6667, 0.6667, 0.2276], ["C", 0.8333, 0.0, 0.2276], ["C", 0.6667, 0.1667, 0.2276], ["C", 0.8333, 0.5, 0.2276], ["C", 0.0, 0.8333, 0.2276], ["C", 0.0, 0.3333, 0.2276], ["H", 0.1667, 0.6667, 0.2504], ["H", 0.3333, 0.0, 0.2504], ["H", 0.1667, 0.1667, 0.2504], ["H", 0.3333, 0.5, 0.2504], ["H", 0.5, 0.8333, 0.2504], ["H", 0.5, 0.3333, 0.2504], ["H", 0.6667, 0.6667, 0.2504], ["H", 0.8333, 0.0, 0.2504], ["H", 0.6667, 0.1667, 0.2504], ["H", 0.8333, 0.5, 0.2504], ["H", 0.0, 0.8333, 0.2504], ["H", 0.0, 0.3333, 0.2504], ["O", 0.0875, 0.4182, 0.7903], ["O", 0.6605, 0.7099, 0.6705], ["O", 0.1707, 0.5875, 0.8418], ["O", 0.352, 0.7049, 0.6182], ["B", 0.8476, 0.3143, 0.7298], ["O", 0.3476, 0.1563, 0.8271], ["O", 0.3489, 0.4977, 0.9253], ["O", 0.2064, 0.3777, 0.8404], ["B", 0.6434, 0.8107, 0.7778], ["O", 0.512, 0.0287, 0.6182], ["O", 0.235, 0.9059, 0.8407], ["O", 0.8848, 0.4541, 0.8377], ["O", 0.67, 0.8594, 0.9666], ["O", 0.29, 0.6628, 0.7178], ["B", 0.7588, 0.793, 0.6916], ["B", 0.3418, 0.4444, 0.8269], ["Sc", 0.3447, 0.5709, 0.7518], ["B", 0.588, 0.2463, 0.7195], ["B", 0.1183, 0.2173, 0.6731], ["B", 0.6626, 0.4362, 0.7875], ["B", 0.0286, 0.3735, 0.765], ["O", 0.8776, 0.5181, 0.9191], ["B", 0.5926, 0.166, 0.6318], ["O", 0.2172, 0.1872, 0.6623], ["B", 0.2668, 0.1178, 0.6451], ["O", 0.954, 0.84, 0.7411], ["O", 0.356, 0.6738, 0.9661], ["O", 0.2925, 0.5549, 0.8815], ["Sc", 0.004, 0.5448, 0.8802], ["O", 0.1454, 0.8571, 0.9662], ["Sc", 0.3542, 0.8867, 0.7211], ["O", 0.4002, 0.868, 0.7596], ["O", 0.4633, 0.9175, 0.6771], ["B", 0.9865, 0.6584, 0.6265], ["O", 0.0867, 0.9803, 0.8633], ["B", 0.2665, 0.6381, 0.6892], ["O", 0.3624, 0.9889, 0.7973], ["O", 0.2068, 0.355, 0.9653], ["O", 0.6059, 0.1691, 0.6607], ["B", 0.0601, 0.3066, 0.7169], ["O", 0.6235, 0.4682, 0.7622], ["O", 0.326, 0.5877, 0.6717], ["B", 0.042, 0.688, 0.6804], ["O", 0.0415, 0.6578, 0.8094], ["O", 0.3467, 0.1675, 0.9649], ["B", 0.4716, 0.9915, 0.9364], ["O", 0.4962, 0.0006, 0.9655], ["O", 0.9682, 0.6776, 0.6562], ["O", 0.1016, 0.5351, 0.9171], ["O", 0.7971, 0.5325, 0.7975], ["O", 0.1303, 0.3176, 0.6167], ["O", 0.4148, 0.4491, 0.7391], ["B", 0.2455, 0.4549, 0.9029], ["B", 0.1009, 0.9478, 0.954], ["O", 0.1199, 0.3756, 0.7429], ["B", 0.0302, 0.2466, 0.8844], ["O", 0.8304, 0.6751, 0.9664], ["O", 0.5214, 0.695, 0.7714], ["O", 0.9902, 0.5012, 0.9633], ["B", 0.5365, 0.0632, 0.6805], ["B", 0.903, 0.5456, 0.8158], ["O", 0.4042, 0.5862, 0.835], ["O", 0.7981, 0.9673, 0.925], ["O", 0.5693, 0.31, 0.8022], ["O", 0.6633, 0.3666, 0.9643], ["B", 0.1696, 0.6684, 0.818], ["Sc", 0.4934, 0.7291, 0.9341], ["O", 0.6517, 0.2935, 0.6174], ["O", 0.1755, 0.0218, 0.9302], ["B", 0.8176, 0.8185, 0.742], ["O", 0.7212, 0.7691, 0.7199], ["B", 0.993, 0.5181, 0.9341], ["O", 0.8224, 0.1216, 0.9642], ["B", 0.1235, 0.8739, 0.8601], ["B", 0.0424, 0.8166, 0.7236], ["O", 0.4188, 0.0757, 0.9249], ["B", 0.7684, 0.9876, 0.9519], ["B", 0.9801, 0.9827, 0.8786], ["O", 0.7327, 0.3278, 0.7221], ["O", 0.8872, 0.3313, 0.7579], ["Sc", 0.4912, 0.6493, 0.6442], ["O", 0.8428, 0.1466, 0.8165], ["O", 0.9896, 0.5316, 0.6173], ["O", 0.6705, 0.8198, 0.6186], ["O", 0.2803, 0.0064, 0.6549], ["O", 0.9266, 0.2889, 0.7099], ["O", 0.4733, 0.494, 0.9652], ["O", 0.4956, 0.9012, 0.9207], ["B", 0.3139, 0.0164, 0.8222], ["O", 0.2879, 0.7354, 0.8009], ["O", 0.9905, 0.9846, 0.6171], ["B", 0.3485, 0.8644, 0.7859], ["O", 0.4014, 0.3868, 0.8098], ["O", 0.1303, 0.7932, 0.6164], ["O", 0.3222, 0.1744, 0.6183], ["O", 0.6418, 0.9064, 0.7996], ["O", 0.9655, 0.1031, 0.8779], ["O", 0.0579, 0.744, 0.8727], ["B", 0.9993, 0.2331, 0.6304], ["B", 0.318, 0.0919, 0.9395], ["O", 0.6702, 0.7049, 0.9198], ["O", 0.875, 0.857, 0.8914], ["Sc", 0.3143, 0.8503, 0.6437], ["O", 0.8907, 0.8961, 0.682], ["O", 0.1498, 0.31, 0.9018], ["O", 0.4939, 0.2888, 0.7265], ["O", 0.8657, 0.182, 0.6171], ["O", 0.1793, 0.6976, 0.6767], ["O", 0.4938, 0.5078, 0.6184], ["Sc", 0.7174, 0.5343, 0.9387], ["B", 0.7797, 0.8404, 0.9122], ["O", 0.0016, 0.2061, 0.6584], ["B", 0.5104, 0.4053, 0.7431], ["B", 0.4383, 0.2807, 0.8128], ["B", 0.3357, 0.4451, 0.9527], ["O", 0.5302, 0.1039, 0.7086], ["O", 0.8605, 0.6701, 0.615], ["Sc", 0.8481, 0.8278, 0.6424], ["Sc", 0.9995, 0.3472, 0.83], ["B", 0.7458, 0.0278, 0.8079], ["O", 0.0063, 0.9826, 0.9668], ["B", 0.2762, 0.5435, 0.8517], ["O", 0.9757, 0.3277, 0.873], ["O", 0.1864, 0.9037, 0.7247], ["O", 0.7783, 0.8589, 0.7669], ["O", 0.9848, 0.6953, 0.7056], ["O", 0.137, 0.2666, 0.7008]]}, "structure_after_r2scan": {"lattice_angstrom": [[9.228, 5.328, 0.0], [-9.228, 5.328, 0.0], [0.0, 0.0, 47.018]], "sites_fractional": [["Si", 0.9984, 0.502, 0.5825], ["Si", 0.1605, 0.8262, 0.5817], ["Si", 0.999, 0.9969, 0.5827], ["Si", 0.1608, 0.3313, 0.5826], ["Si", 0.3353, 0.6709, 0.5841], ["Si", 0.3287, 0.1664, 0.5839], ["Si", 0.4985, 0.4984, 0.5843], ["Si", 0.6692, 0.8321, 0.584], ["Si", 0.5028, 0.0028, 0.5822], ["Si", 0.6632, 0.3267, 0.5826], ["Si", 0.8346, 0.6643, 0.5813], ["Si", 0.8378, 0.1676, 0.5818], ["C", 0.1678, 0.6651, 0.5689], ["C", 0.331, 0.998, 0.571], ["C", 0.1648, 0.1661, 0.5695], ["C", 0.3314, 0.5, 0.5711], ["C", 0.5028, 0.8353, 0.5703], ["C", 0.4978, 0.3309, 0.5705], ["C", 0.6666, 0.6647, 0.57], ["C", 0.833, 0.9986, 0.5695], ["C", 0.6687, 0.165, 0.569], ["C", 0.8288, 0.4951, 0.5692], ["C", 0.9994, 0.8318, 0.5682], ["C", 0.999, 0.3364, 0.5687], ["Si", 0.1672, 0.6659, 0.5292], ["Si", 0.3325, 0.9994, 0.5298], ["Si", 0.1664, 0.1665, 0.5295], ["Si", 0.3326, 0.5, 0.5301], ["Si", 0.5008, 0.8338, 0.5297], ["Si", 0.4994, 0.3332, 0.5299], ["Si", 0.6667, 0.6663, 0.5297], ["Si", 0.8329, 0.9993, 0.5295], ["Si", 0.6673, 0.1661, 0.529], ["Si", 0.832, 0.4986, 0.5292], ["Si", 0.9999, 0.8333, 0.5288], ["Si", 1.0, 0.3344, 0.5291], ["C", 0.1667, 0.5, 0.516], ["C", 0.3333, 0.8333, 0.516], ["C", 0.1667, 1.0, 0.516], ["C", 0.3333, 0.3333, 0.516], ["C", 0.5, 0.6667, 0.516], ["C", 0.5, 0.1667, 0.516], ["C", 0.6667, 0.5, 0.516], ["C", 0.8333, 0.8333, 0.516], ["C", 0.6667, 1.0, 0.516], ["C", 0.8333, 0.3333, 0.516], ["C", 0.0, 0.6667, 0.516], ["C", 0.0, 0.1667, 0.516], ["Si", 0.1667, 0.5, 0.4757], ["Si", 0.3333, 0.8333, 0.4757], ["Si", 0.1667, 1.0, 0.4757], ["Si", 0.3333, 0.3333, 0.4757], ["Si", 0.5, 0.6667, 0.4757], ["Si", 0.5, 0.1667, 0.4757], ["Si", 0.6667, 0.5, 0.4757], ["Si", 0.8333, 0.8333, 0.4757], ["Si", 0.6667, 1.0, 0.4757], ["Si", 0.8333, 0.3333, 0.4757], ["Si", 0.0, 0.6667, 0.4757], ["Si", 0.0, 0.1667, 0.4757], ["C", 0.1667, 0.6667, 0.4623], ["C", 0.3333, 0.0, 0.4623], ["C", 0.1667, 0.1667, 0.4623], ["C", 0.3333, 0.5, 0.4623], ["C", 0.5, 0.8333, 0.4623], ["C", 0.5, 0.3333, 0.4623], ["C", 0.6667, 0.6667, 0.4623], ["C", 0.8333, 0.0, 0.4623], ["C", 0.6667, 0.1667, 0.4623], ["C", 0.8333, 0.5, 0.4623], ["C", 0.0, 0.8333, 0.4623], ["C", 0.0, 0.3333, 0.4623], ["Si", 0.1667, 0.6667, 0.4222], ["Si", 0.3333, 0.0, 0.4222], ["Si", 0.1667, 0.1667, 0.4222], ["Si", 0.3333, 0.5, 0.4222], ["Si", 0.5, 0.8333, 0.4222], ["Si", 0.5, 0.3333, 0.4222], ["Si", 0.6667, 0.6667, 0.4222], ["Si", 0.8333, 0.0, 0.4222], ["Si", 0.6667, 0.1667, 0.4222], ["Si", 0.8333, 0.5, 0.4222], ["Si", 0.0, 0.8333, 0.4222], ["Si", 0.0, 0.3333, 0.4222], ["C", 1.0, 0.5, 0.4089], ["C", 0.1667, 0.8333, 0.4089], ["C", 0.0, 0.0, 0.4089], ["C", 0.1667, 0.3333, 0.4089], ["C", 0.3333, 0.6667, 0.4089], ["C", 0.3333, 0.1667, 0.4089], ["C", 0.5, 0.5, 0.4089], ["C", 0.6667, 0.8333, 0.4089], ["C", 0.5, 1.0, 0.4089], ["C", 0.6667, 0.3333, 0.4089], ["C", 0.8333, 0.6667, 0.4089], ["C", 0.8333, 0.1667, 0.4089], ["Si", 1.0, 0.5, 0.3686], ["Si", 0.1667, 0.8333, 0.3686], ["Si", 0.0, 0.0, 0.3686], ["Si", 0.1667, 0.3333, 0.3686], ["Si", 0.3333, 0.6667, 0.3686], ["Si", 0.3333, 0.1667, 0.3686], ["Si", 0.5, 0.5, 0.3686], ["Si", 0.6667, 0.8333, 0.3686], ["Si", 0.5, 1.0, 0.3686], ["Si", 0.6667, 0.3333, 0.3686], ["Si", 0.8333, 0.6667, 0.3686], ["Si", 0.8333, 0.1667, 0.3686], ["C", 0.1667, 0.6667, 0.3552], ["C", 0.3333, 0.0, 0.3552], ["C", 0.1667, 0.1667, 0.3552], ["C", 0.3333, 0.5, 0.3552], ["C", 0.5, 0.8333, 0.3552], ["C", 0.5, 0.3333, 0.3552], ["C", 0.6667, 0.6667, 0.3552], ["C", 0.8333, 0.0, 0.3552], ["C", 0.6667, 0.1667, 0.3552], ["C", 0.8333, 0.5, 0.3552], ["C", 0.0, 0.8333, 0.3552], ["C", 0.0, 0.3333, 0.3552], ["H", 0.1667, 0.6667, 0.3325], ["H", 0.3333, 0.0, 0.3325], ["H", 0.1667, 0.1667, 0.3325], ["H", 0.3333, 0.5, 0.3325], ["H", 0.5, 0.8333, 0.3325], ["H", 0.5, 0.3333, 0.3325], ["H", 0.6667, 0.6667, 0.3325], ["H", 0.8333, 0.0, 0.3325], ["H", 0.6667, 0.1667, 0.3325], ["H", 0.8333, 0.5, 0.3325], ["H", 0.0, 0.8333, 0.3325], ["H", 0.0, 0.3333, 0.3325], ["Si", 0.9993, 0.5003, 0.9987], ["Si", 0.1627, 0.8357, 0.0008], ["Si", 0.0006, 0.9966, 0.0019], ["Si", 0.1725, 0.3361, 0.0001], ["Si", 0.3371, 0.6711, 0.0002], ["Si", 0.3372, 0.167, 0.9995], ["Si", 0.4952, 0.4996, 0.0007], ["Si", 0.6669, 0.8369, 0.0021], ["Si", 0.4995, 0.001, 0.9999], ["Si", 0.6682, 0.3408, 0.9978], ["Si", 0.8349, 0.6681, 0.0006], ["Si", 0.8318, 0.1605, 0.9989], ["C", 0.1663, 0.6681, 0.0119], ["C", 0.3333, 0.0, 0.0134], ["C", 0.1688, 0.167, 0.0127], ["C", 0.333, 0.5025, 0.0145], ["C", 0.5014, 0.837, 0.0143], ["C", 0.5, 0.3349, 0.0128], ["C", 0.6646, 0.6666, 0.0127], ["C", 0.8356, 1.0, 0.0143], ["C", 0.6684, 0.1702, 0.0113], ["C", 0.835, 0.501, 0.0132], ["C", 0.9982, 0.832, 0.0153], ["C", 0.0001, 0.3315, 0.011], ["Si", 0.1663, 0.6669, 0.053], ["Si", 0.3334, 0.0, 0.0535], ["Si", 0.1675, 0.1669, 0.0534], ["Si", 0.3333, 0.5004, 0.0539], ["Si", 0.5, 0.834, 0.0539], ["Si", 0.5, 0.3334, 0.0532], ["Si", 0.6659, 0.6662, 0.0535], ["Si", 0.8338, 0.0001, 0.054], ["Si", 0.6673, 0.1678, 0.0526], ["Si", 0.8337, 0.4999, 0.0532], ["Si", 0.9995, 0.8326, 0.0544], ["Si", 0.9996, 0.3327, 0.0527], ["C", 0.1667, 0.5, 0.0668], ["C", 0.3333, 0.8333, 0.0668], ["C", 0.1667, 1.0, 0.0668], ["C", 0.3333, 0.3333, 0.0668], ["C", 0.5, 0.6667, 0.0668], ["C", 0.5, 0.1667, 0.0668], ["C", 0.6667, 0.5, 0.0668], ["C", 0.8333, 0.8333, 0.0668], ["C", 0.6667, 1.0, 0.0668], ["C", 0.8333, 0.3333, 0.0668], ["C", 0.0, 0.6667, 0.0668], ["C", 0.0, 0.1667, 0.0668], ["Si", 0.1667, 0.5, 0.1071], ["Si", 0.3333, 0.8333, 0.1071], ["Si", 0.1667, 1.0, 0.1071], ["Si", 0.3333, 0.3333, 0.1071], ["Si", 0.5, 0.6667, 0.1071], ["Si", 0.5, 0.1667, 0.1071], ["Si", 0.6667, 0.5, 0.1071], ["Si", 0.8333, 0.8333, 0.1071], ["Si", 0.6667, 1.0, 0.1071], ["Si", 0.8333, 0.3333, 0.1071], ["Si", 0.0, 0.6667, 0.1071], ["Si", 0.0, 0.1667, 0.1071], ["C", 0.1667, 0.6667, 0.1205], ["C", 0.3333, 0.0, 0.1205], ["C", 0.1667, 0.1667, 0.1205], ["C", 0.3333, 0.5, 0.1205], ["C", 0.5, 0.8333, 0.1205], ["C", 0.5, 0.3333, 0.1205], ["C", 0.6667, 0.6667, 0.1205], ["C", 0.8333, 0.0, 0.1205], ["C", 0.6667, 0.1667, 0.1205], ["C", 0.8333, 0.5, 0.1205], ["C", 0.0, 0.8333, 0.1205], ["C", 0.0, 0.3333, 0.1205], ["Si", 0.1667, 0.6667, 0.1607], ["Si", 0.3333, 0.0, 0.1607], ["Si", 0.1667, 0.1667, 0.1607], ["Si", 0.3333, 0.5, 0.1607], ["Si", 0.5, 0.8333, 0.1607], ["Si", 0.5, 0.3333, 0.1607], ["Si", 0.6667, 0.6667, 0.1607], ["Si", 0.8333, 0.0, 0.1607], ["Si", 0.6667, 0.1667, 0.1607], ["Si", 0.8333, 0.5, 0.1607], ["Si", 0.0, 0.8333, 0.1607], ["Si", 0.0, 0.3333, 0.1607], ["C", 1.0, 0.5, 0.1739], ["C", 0.1667, 0.8333, 0.1739], ["C", 0.0, 0.0, 0.1739], ["C", 0.1667, 0.3333, 0.1739], ["C", 0.3333, 0.6667, 0.1739], ["C", 0.3333, 0.1667, 0.1739], ["C", 0.5, 0.5, 0.1739], ["C", 0.6667, 0.8333, 0.1739], ["C", 0.5, 1.0, 0.1739], ["C", 0.6667, 0.3333, 0.1739], ["C", 0.8333, 0.6667, 0.1739], ["C", 0.8333, 0.1667, 0.1739], ["Si", 1.0, 0.5, 0.2142], ["Si", 0.1667, 0.8333, 0.2142], ["Si", 0.0, 0.0, 0.2142], ["Si", 0.1667, 0.3333, 0.2142], ["Si", 0.3333, 0.6667, 0.2142], ["Si", 0.3333, 0.1667, 0.2142], ["Si", 0.5, 0.5, 0.2142], ["Si", 0.6667, 0.8333, 0.2142], ["Si", 0.5, 1.0, 0.2142], ["Si", 0.6667, 0.3333, 0.2142], ["Si", 0.8333, 0.6667, 0.2142], ["Si", 0.8333, 0.1667, 0.2142], ["C", 0.1667, 0.6667, 0.2276], ["C", 0.3333, 0.0, 0.2276], ["C", 0.1667, 0.1667, 0.2276], ["C", 0.3333, 0.5, 0.2276], ["C", 0.5, 0.8333, 0.2276], ["C", 0.5, 0.3333, 0.2276], ["C", 0.6667, 0.6667, 0.2276], ["C", 0.8333, 0.0, 0.2276], ["C", 0.6667, 0.1667, 0.2276], ["C", 0.8333, 0.5, 0.2276], ["C", 0.0, 0.8333, 0.2276], ["C", 0.0, 0.3333, 0.2276], ["H", 0.1667, 0.6667, 0.2504], ["H", 0.3333, 0.0, 0.2504], ["H", 0.1667, 0.1667, 0.2504], ["H", 0.3333, 0.5, 0.2504], ["H", 0.5, 0.8333, 0.2504], ["H", 0.5, 0.3333, 0.2504], ["H", 0.6667, 0.6667, 0.2504], ["H", 0.8333, 0.0, 0.2504], ["H", 0.6667, 0.1667, 0.2504], ["H", 0.8333, 0.5, 0.2504], ["H", 0.0, 0.8333, 0.2504], ["H", 0.0, 0.3333, 0.2504], ["O", 0.1299, 0.4637, 0.7841], ["O", 0.6691, 0.7064, 0.6702], ["O", 0.2064, 0.603, 0.8388], ["O", 0.3537, 0.7007, 0.6189], ["B", 0.8511, 0.3271, 0.7295], ["O", 0.4096, 0.1662, 0.8403], ["O", 0.34, 0.5042, 0.9259], ["O", 0.2268, 0.3505, 0.8298], ["B", 0.6558, 0.8044, 0.7787], ["O", 0.5118, 0.0269, 0.6184], ["O", 0.2739, 0.9074, 0.8458], ["O", 0.926, 0.4676, 0.8366], ["O", 0.6754, 0.86, 0.9666], ["O", 0.3118, 0.671, 0.7207], ["B", 0.7678, 0.7783, 0.6918], ["B", 0.3672, 0.4363, 0.8364], ["Sc", 0.3406, 0.5617, 0.7567], ["B", 0.5845, 0.2474, 0.7221], ["B", 0.1105, 0.2043, 0.672], ["B", 0.6887, 0.4416, 0.7935], ["B", 0.0492, 0.4038, 0.7609], ["O", 0.8961, 0.5096, 0.9185], ["B", 0.5916, 0.1653, 0.6317], ["O", 0.2118, 0.1772, 0.662], ["B", 0.2666, 0.1126, 0.6448], ["O", 0.9463, 0.7866, 0.7432], ["O", 0.3579, 0.6777, 0.9664], ["O", 0.2509, 0.5717, 0.8849], ["Sc", 0.0238, 0.5315, 0.8783], ["O", 0.1473, 0.8582, 0.9664], ["Sc", 0.3672, 0.8917, 0.7228], ["O", 0.438, 0.9196, 0.7612], ["O", 0.4667, 0.9217, 0.6784], ["B", 0.9934, 0.6553, 0.6269], ["O", 0.1131, 0.9709, 0.8667], ["B", 0.2875, 0.6404, 0.6921], ["O", 0.4068, 0.0173, 0.8037], ["O", 0.2072, 0.3544, 0.9655], ["O", 0.6042, 0.1709, 0.6606], ["B", 0.0542, 0.305, 0.7146], ["O", 0.6269, 0.4565, 0.7696], ["O", 0.3495, 0.5898, 0.6752], ["B", 0.0527, 0.6679, 0.6809], ["O", 0.0736, 0.6813, 0.8098], ["O", 0.3507, 0.1661, 0.9647], ["B", 0.4716, 0.9846, 0.9367], ["O", 0.4986, 0.9989, 0.9656], ["O", 0.9828, 0.6686, 0.6571], ["O", 0.0867, 0.4667, 0.9196], ["O", 0.8266, 0.55, 0.7995], ["O", 0.1257, 0.3127, 0.6169], ["O", 0.4001, 0.4217, 0.7533], ["B", 0.2107, 0.4569, 0.9079], ["B", 0.1005, 0.9468, 0.9543], ["O", 0.1247, 0.3846, 0.7387], ["B", 0.0532, 0.2419, 0.8809], ["O", 0.8383, 0.6742, 0.9663], ["O", 0.5231, 0.7031, 0.7735], ["O", 0.9963, 0.4982, 0.9641], ["B", 0.5356, 0.0681, 0.6809], ["B", 0.9378, 0.5639, 0.8162], ["O", 0.4117, 0.5706, 0.8496], ["O", 0.804, 0.9667, 0.9249], ["O", 0.6146, 0.3207, 0.8107], ["O", 0.67, 0.3696, 0.9638], ["B", 0.2032, 0.6929, 0.8168], ["Sc", 0.5033, 0.727, 0.9358], ["O", 0.651, 0.2923, 0.6172], ["O", 0.1756, 0.0216, 0.9306], ["B", 0.8185, 0.784, 0.7428], ["O", 0.7272, 0.7481, 0.72], ["B", 0.9927, 0.4905, 0.9353], ["O", 0.8253, 0.1217, 0.9641], ["B", 0.1548, 0.8686, 0.8637], ["B", 0.04, 0.7759, 0.7249], ["O", 0.4148, 0.0645, 0.9249], ["B", 0.7739, 0.9884, 0.9518], ["B", 0.0042, 0.9771, 0.8804], ["O", 0.7297, 0.3313, 0.7236], ["O", 0.908, 0.367, 0.7566], ["Sc", 0.498, 0.6479, 0.6441], ["O", 0.8943, 0.161, 0.8073], ["O", 0.993, 0.5285, 0.6169], ["O", 0.6731, 0.819, 0.6188], ["O", 0.2826, 0.0031, 0.655], ["O", 0.9178, 0.285, 0.7096], ["O", 0.4728, 0.4978, 0.9647], ["O", 0.4985, 0.8945, 0.9213], ["B", 0.3621, 0.0296, 0.8303], ["O", 0.3213, 0.7641, 0.8001], ["O", 0.9927, 0.986, 0.6169], ["B", 0.3877, 0.901, 0.7878], ["O", 0.4781, 0.411, 0.8312], ["O", 0.1352, 0.792, 0.6166], ["O", 0.3232, 0.1713, 0.6184], ["O", 0.6781, 0.9127, 0.8005], ["O", 0.9895, 0.0961, 0.8768], ["O", 0.086, 0.7348, 0.8749], ["B", 0.9934, 0.2246, 0.6297], ["B", 0.3183, 0.0875, 0.9397], ["O", 0.6818, 0.7046, 0.9201], ["O", 0.8981, 0.8564, 0.8946], ["Sc", 0.317, 0.847, 0.6442], ["O", 0.9022, 0.8795, 0.683], ["O", 0.168, 0.315, 0.8987], ["O", 0.4908, 0.2819, 0.7335], ["O", 0.8609, 0.1781, 0.6166], ["O", 0.1933, 0.6872, 0.6779], ["O", 0.4958, 0.505, 0.6185], ["Sc", 0.7358, 0.536, 0.9379], ["B", 0.7928, 0.8403, 0.9132], ["O", 0.9917, 0.188, 0.6574], ["B", 0.5053, 0.3885, 0.7526], ["B", 0.4979, 0.2955, 0.8269], ["B", 0.3341, 0.4484, 0.9527], ["O", 0.5257, 0.1118, 0.7086], ["O", 0.8663, 0.6709, 0.6162], ["Sc", 0.853, 0.8299, 0.6423], ["Sc", 0.0478, 0.3586, 0.8246], ["B", 0.7897, 0.0375, 0.8039], ["O", 0.0051, 0.9808, 0.9669], ["B", 0.3001, 0.5875, 0.8577], ["O", 0.9997, 0.3188, 0.8667], ["O", 0.1819, 0.8741, 0.7254], ["O", 0.7835, 0.8297, 0.7676], ["O", 0.989, 0.6564, 0.7066], ["O", 0.1276, 0.2577, 0.6993]]}, "definitions": "The barrier for holes is the channel's valence edge less the insulator's, and that for electrons is the insulator's conduction edge less the channel's. By our own rule, the glass's valence edge passes over one filled level for every 20 anions, which in oxides usually puts it 0.2 to 0.7 eV under the highest, and with nitrogen can put it further. Its conduction edge passes over up to as many empty levels that are spread over fewer than ten atoms.", "run_times": ["r²SCAN and HSE06 on the channel's crystal (8 atoms): 8 s on 16 vCPUs (Intel Xeon).", "melt, quench and vibrations of the glass with PET-MAD, 6 runs (125 atoms): 2,431 to 2,560 s each on 4 vCPUs (AMD EPYC).", "r²SCAN relaxation of the glass in the DFT code, 6 runs (125 atoms): 290 to 943 s each on 16 vCPUs (AMD EPYC).", "levels of the glass in the DFT code, once with HSE06 and twice with dielectric-dependent PBE0, 6 runs (125 atoms): 259 to 428 s each on 16 vCPUs (AMD EPYC, Intel Xeon).", "melt and quench of the insulator on the channel with PET-MAD, 10 runs (295 atoms): 760 to 7,579 s each on 16 vCPUs (AMD EPYC, Intel Xeon).", "r²SCAN relaxation of the stack in the DFT code, 10 runs (391 atoms): 190 to 588 s each on 16 vCPUs (AMD EPYC, Intel Xeon)."]}